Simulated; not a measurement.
{"material": "amorphous Ca₀.₈Hf₀.₂O₁.₂ on GaN", "family": "amorphous insulators on GaN and silicon carbide", "design": {"channel": "GaN", "host": "Ca", "guest": "Hf", "share": 0.2, "nitrogen": 0}, "what": "one periodic stack of amorphous Ca₀.₈Hf₀.₂O₁.₂ and GaN(0001), with two interfaces", "formula": "Ca40Ga120Hf10H18N120O69", "method": "Quenched from the melt with the learned potential PET-MAD, and partly relaxed in r²SCAN with the channel's inner planes held. The barriers use this stack's line-up, HSE06 edges for the channel, and dielectric-dependent PBE0 edges for the vibrating glass. The channel is two mirrored halves, whose backs are capped with hydrogen and face each other across a gap.", "check_against_measurements": {"summary": "Barriers for holes were compared with 18 photoemission values from three groups, mostly of simple oxides on GaN. A change of insulator within one group's values was 0.63 eV off, against 1.03 eV for predicting no change, but among the metal oxides alone it was hardly better than predicting no change. Barriers for electrons failed the same check (1.6 eV off, no better than no change), and oxynitrides, the interface's own dipole and the other properties are unchecked.", "properties": {"barrier for holes": {"bar": "missed, with an error in a change of 0.63 eV, where 0.5 was allowed and predicting no change gives 1.03", "least_change_taken_as_resolved": "0.65 eV"}}, "failed": {"barrier for electrons": "an error in a change of 1.63 eV, against a bar of 0.50 and 1.60 for predicting no change"}}, "known_limit": "Against 12 measured cases on GaN and SiC, ten of this method's conduction edges were within about 0.8 eV, as often high as low. MgO's was about 3 eV too low, and that of an oxide of Al and Ti 1.5 eV too high. So a change in the barrier for electrons between insulators was no better than predicting none.", "caveats": ["By our own rule, a cell is partly crystallised if its cations' strongest Bragg peak is over half a perfect crystal's. Glassy ones have 0.15 to 0.4 of it, and some lie between.", "The hybrid's gaps of these glasses can miss those of real films by about 2 eV either way. Silica's is 9.9 eV against a measured 8.9 (Afanas'ev and Stesmans, 2000), and MgO's barriers on GaN are 2.3 eV for holes and 0.1 for electrons, against a measured 1.2 and 2.8 (Supardan and colleagues, 2019)."], "quench_ps": 13.8, "partly_crystallised": false, "strongest_bragg_peak_of_the_cations": 0.247, "barriers_ev": {"electrons": 1.143, "holes": 0.927}, "r2scan_gap_at_one_k_point_ev": 2.249, "largest_force_left_ev_angstrom": 0.09, "structure_from_learned_potential": {"lattice_angstrom": [[9.567, 5.524, 0.0], [-9.567, 5.524, 0.0], [0.0, 0.0, 50.291]], "sites_fractional": [["Ga", 0.0145, 0.4994, 0.5596], ["Ga", 0.1625, 0.8258, 0.5598], ["Ga", 0.0011, 0.9943, 0.5608], ["Ga", 0.1534, 0.3119, 0.5565], ["Ga", 0.3343, 0.6655, 0.5598], ["Ga", 0.3435, 0.1676, 0.5572], ["Ga", 0.4895, 0.4963, 0.5595], ["Ga", 0.6743, 0.8413, 0.565], ["Ga", 0.4972, 0.9931, 0.5487], ["Ga", 0.6702, 0.341, 0.5586], ["Ga", 0.8325, 0.6648, 0.5513], ["Ga", 0.8274, 0.1678, 0.5593], ["N", 0.1717, 0.6676, 0.545], ["N", 0.329, 0.9926, 0.5445], ["N", 0.1696, 0.1535, 0.5445], ["N", 0.3226, 0.492, 0.5456], ["N", 0.5067, 0.8298, 0.5459], ["N", 0.5051, 0.3398, 0.5447], ["N", 0.6638, 0.6679, 0.5477], ["N", 0.8355, 0.0013, 0.5474], ["N", 0.6612, 0.1682, 0.5447], ["N", 0.8424, 0.501, 0.5456], ["N", 0.9997, 0.831, 0.5447], ["N", 0.9938, 0.3269, 0.5444], ["Ga", 0.1674, 0.6667, 0.5069], ["Ga", 0.33, 0.999, 0.5054], ["Ga", 0.1665, 0.1645, 0.5063], ["Ga", 0.3312, 0.4986, 0.507], ["Ga", 0.5009, 0.8292, 0.5061], ["Ga", 0.5007, 0.3347, 0.5064], ["Ga", 0.664, 0.6672, 0.507], ["Ga", 0.8337, 0.9998, 0.5081], ["Ga", 0.6688, 0.1693, 0.5055], ["Ga", 0.8353, 0.4988, 0.5061], ["Ga", 0.002, 0.8355, 0.5059], ["Ga", 0.9993, 0.3328, 0.5063], ["N", 0.0, 0.5, 0.4935], ["N", 0.1667, 0.8333, 0.4935], ["N", 0.0, 0.0, 0.4935], ["N", 0.1667, 0.3333, 0.4935], ["N", 0.3333, 0.6667, 0.4935], ["N", 0.3333, 0.1667, 0.4935], ["N", 0.5, 0.5, 0.4935], ["N", 0.6667, 0.8333, 0.4935], ["N", 0.5, 0.0, 0.4935], ["N", 0.6667, 0.3333, 0.4935], ["N", 0.8333, 0.6667, 0.4935], ["N", 0.8333, 0.1667, 0.4935], ["Ga", 0.0, 0.5, 0.4546], ["Ga", 0.1667, 0.8333, 0.4546], ["Ga", 0.0, 0.0, 0.4546], ["Ga", 0.1667, 0.3333, 0.4546], ["Ga", 0.3333, 0.6667, 0.4546], ["Ga", 0.3333, 0.1667, 0.4546], ["Ga", 0.5, 0.5, 0.4546], ["Ga", 0.6667, 0.8333, 0.4546], ["Ga", 0.5, 0.0, 0.4546], ["Ga", 0.6667, 0.3333, 0.4546], ["Ga", 0.8333, 0.6667, 0.4546], ["Ga", 0.8333, 0.1667, 0.4546], ["N", 0.1667, 0.6667, 0.4419], ["N", 0.3333, 1.0, 0.4419], ["N", 0.1667, 0.1667, 0.4419], ["N", 0.3333, 0.5, 0.4419], ["N", 0.5, 0.8333, 0.4419], ["N", 0.5, 0.3333, 0.4419], ["N", 0.6667, 0.6667, 0.4419], ["N", 0.8333, 1.0, 0.4419], ["N", 0.6667, 0.1667, 0.4419], ["N", 0.8333, 0.5, 0.4419], ["N", 0.0, 0.8333, 0.4419], ["N", 1.0, 0.3333, 0.4419], ["Ga", 0.1667, 0.6667, 0.403], ["Ga", 0.3333, 1.0, 0.403], ["Ga", 0.1667, 0.1667, 0.403], ["Ga", 0.3333, 0.5, 0.403], ["Ga", 0.5, 0.8333, 0.403], ["Ga", 0.5, 0.3333, 0.403], ["Ga", 0.6667, 0.6667, 0.403], ["Ga", 0.8333, 1.0, 0.403], ["Ga", 0.6667, 0.1667, 0.403], ["Ga", 0.8333, 0.5, 0.403], ["Ga", 0.0, 0.8333, 0.403], ["Ga", 1.0, 0.3333, 0.403], ["N", 0.0, 0.5, 0.3903], ["N", 0.1667, 0.8333, 0.3903], ["N", 0.0, 0.0, 0.3903], ["N", 0.1667, 0.3333, 0.3903], ["N", 0.3333, 0.6667, 0.3903], ["N", 0.3333, 0.1667, 0.3903], ["N", 0.5, 0.5, 0.3903], ["N", 0.6667, 0.8333, 0.3903], ["N", 0.5, 0.0, 0.3903], ["N", 0.6667, 0.3333, 0.3903], ["N", 0.8333, 0.6667, 0.3903], ["N", 0.8333, 0.1667, 0.3903], ["Ga", 0.0, 0.5, 0.3513], ["Ga", 0.1667, 0.8333, 0.3513], ["Ga", 0.0, 0.0, 0.3513], ["Ga", 0.1667, 0.3333, 0.3513], ["Ga", 0.3333, 0.6667, 0.3513], ["Ga", 0.3333, 0.1667, 0.3513], ["Ga", 0.5, 0.5, 0.3513], ["Ga", 0.6667, 0.8333, 0.3513], ["Ga", 0.5, 0.0, 0.3513], ["Ga", 0.6667, 0.3333, 0.3513], ["Ga", 0.8333, 0.6667, 0.3513], ["Ga", 0.8333, 0.1667, 0.3513], ["N", 0.1667, 0.6667, 0.3386], ["N", 0.3333, 1.0, 0.3386], ["N", 0.1667, 0.1667, 0.3386], ["N", 0.3333, 0.5, 0.3386], ["N", 0.5, 0.8333, 0.3386], ["N", 0.5, 0.3333, 0.3386], ["N", 0.6667, 0.6667, 0.3386], ["N", 0.8333, 1.0, 0.3386], ["N", 0.6667, 0.1667, 0.3386], ["N", 0.8333, 0.5, 0.3386], ["N", 0.0, 0.8333, 0.3386], ["N", 1.0, 0.3333, 0.3386], ["H", 0.3333, 1.0, 0.3183], ["H", 0.1667, 0.1667, 0.3183], ["H", 0.3333, 0.5, 0.3183], ["H", 0.5, 0.8333, 0.3183], ["H", 0.6667, 0.6667, 0.3183], ["H", 0.6667, 0.1667, 0.3183], ["H", 0.8333, 0.5, 0.3183], ["H", 0.0, 0.8333, 0.3183], ["H", 1.0, 0.3333, 0.3183], ["Ga", 0.9992, 0.4951, 0.0012], ["Ga", 0.1649, 0.8319, 0.9976], ["Ga", 0.0053, 0.0025, 0.9981], ["Ga", 0.1591, 0.3278, 0.9964], ["Ga", 0.3343, 0.668, 0.0058], ["Ga", 0.3379, 0.1775, 0.9992], ["Ga", 0.4988, 0.4935, 0.0079], ["Ga", 0.668, 0.824, 0.9986], ["Ga", 0.4947, 0.0027, 0.9963], ["Ga", 0.6736, 0.3413, 0.9991], ["Ga", 0.8401, 0.667, 0.0014], ["Ga", 0.8239, 0.1554, 0.9973], ["N", 0.1675, 0.666, 0.0131], ["N", 0.33, 0.0018, 0.0108], ["N", 0.1685, 0.1709, 0.0124], ["N", 0.3307, 0.4974, 0.0118], ["N", 0.5028, 0.8365, 0.0109], ["N", 0.5056, 0.3325, 0.0153], ["N", 0.6678, 0.6613, 0.0138], ["N", 0.8315, 0.9932, 0.0117], ["N", 0.6617, 0.1655, 0.0111], ["N", 0.8381, 0.5015, 0.0142], ["N", 0.0044, 0.836, 0.0128], ["N", 0.9939, 0.3247, 0.012], ["Ga", 0.1647, 0.6671, 0.0522], ["Ga", 0.3329, 0.0002, 0.0503], ["Ga", 0.1667, 0.1669, 0.0508], ["Ga", 0.3304, 0.4977, 0.0526], ["Ga", 0.5028, 0.8367, 0.0514], ["Ga", 0.5009, 0.3306, 0.0532], ["Ga", 0.6691, 0.6682, 0.0526], ["Ga", 0.8344, 0.0003, 0.0506], ["Ga", 0.6664, 0.1666, 0.0503], ["Ga", 0.8333, 0.4996, 0.0521], ["Ga", 0.0016, 0.835, 0.0513], ["Ga", 0.9986, 0.3309, 0.0507], ["N", 0.0, 0.5, 0.0644], ["N", 0.1667, 0.8333, 0.0644], ["N", 0.0, 0.0, 0.0644], ["N", 0.1667, 0.3333, 0.0644], ["N", 0.3333, 0.6667, 0.0644], ["N", 0.3333, 0.1667, 0.0644], ["N", 0.5, 0.5, 0.0644], ["N", 0.6667, 0.8333, 0.0644], ["N", 0.5, 0.0, 0.0644], ["N", 0.6667, 0.3333, 0.0644], ["N", 0.8333, 0.6667, 0.0644], ["N", 0.8333, 0.1667, 0.0644], ["Ga", 0.0, 0.5, 0.1033], ["Ga", 0.1667, 0.8333, 0.1033], ["Ga", 0.0, 0.0, 0.1033], ["Ga", 0.1667, 0.3333, 0.1033], ["Ga", 0.3333, 0.6667, 0.1033], ["Ga", 0.3333, 0.1667, 0.1033], ["Ga", 0.5, 0.5, 0.1033], ["Ga", 0.6667, 0.8333, 0.1033], ["Ga", 0.5, 0.0, 0.1033], ["Ga", 0.6667, 0.3333, 0.1033], ["Ga", 0.8333, 0.6667, 0.1033], ["Ga", 0.8333, 0.1667, 0.1033], ["N", 0.1667, 0.6667, 0.116], ["N", 0.3333, 1.0, 0.116], ["N", 0.1667, 0.1667, 0.116], ["N", 0.3333, 0.5, 0.116], ["N", 0.5, 0.8333, 0.116], ["N", 0.5, 0.3333, 0.116], ["N", 0.6667, 0.6667, 0.116], ["N", 0.8333, 1.0, 0.116], ["N", 0.6667, 0.1667, 0.116], ["N", 0.8333, 0.5, 0.116], ["N", 0.0, 0.8333, 0.116], ["N", 1.0, 0.3333, 0.116], ["Ga", 0.1667, 0.6667, 0.1549], ["Ga", 0.3333, 1.0, 0.1549], ["Ga", 0.1667, 0.1667, 0.1549], ["Ga", 0.3333, 0.5, 0.1549], ["Ga", 0.5, 0.8333, 0.1549], ["Ga", 0.5, 0.3333, 0.1549], ["Ga", 0.6667, 0.6667, 0.1549], ["Ga", 0.8333, 1.0, 0.1549], ["Ga", 0.6667, 0.1667, 0.1549], ["Ga", 0.8333, 0.5, 0.1549], ["Ga", 0.0, 0.8333, 0.1549], ["Ga", 1.0, 0.3333, 0.1549], ["N", 0.0, 0.5, 0.1677], ["N", 0.1667, 0.8333, 0.1677], ["N", 0.0, 0.0, 0.1677], ["N", 0.1667, 0.3333, 0.1677], ["N", 0.3333, 0.6667, 0.1677], ["N", 0.3333, 0.1667, 0.1677], ["N", 0.5, 0.5, 0.1677], ["N", 0.6667, 0.8333, 0.1677], ["N", 0.5, 0.0, 0.1677], ["N", 0.6667, 0.3333, 0.1677], ["N", 0.8333, 0.6667, 0.1677], ["N", 0.8333, 0.1667, 0.1677], ["Ga", 0.0, 0.5, 0.2066], ["Ga", 0.1667, 0.8333, 0.2066], ["Ga", 0.0, 0.0, 0.2066], ["Ga", 0.1667, 0.3333, 0.2066], ["Ga", 0.3333, 0.6667, 0.2066], ["Ga", 0.3333, 0.1667, 0.2066], ["Ga", 0.5, 0.5, 0.2066], ["Ga", 0.6667, 0.8333, 0.2066], ["Ga", 0.5, 0.0, 0.2066], ["Ga", 0.6667, 0.3333, 0.2066], ["Ga", 0.8333, 0.6667, 0.2066], ["Ga", 0.8333, 0.1667, 0.2066], ["N", 0.1667, 0.6667, 0.2193], ["N", 0.3333, 1.0, 0.2193], ["N", 0.1667, 0.1667, 0.2193], ["N", 0.3333, 0.5, 0.2193], ["N", 0.5, 0.8333, 0.2193], ["N", 0.5, 0.3333, 0.2193], ["N", 0.6667, 0.6667, 0.2193], ["N", 0.8333, 1.0, 0.2193], ["N", 0.6667, 0.1667, 0.2193], ["N", 0.8333, 0.5, 0.2193], ["N", 0.0, 0.8333, 0.2193], ["N", 1.0, 0.3333, 0.2193], ["H", 0.3333, 1.0, 0.2396], ["H", 0.1667, 0.1667, 0.2396], ["H", 0.3333, 0.5, 0.2396], ["H", 0.5, 0.8333, 0.2396], ["H", 0.6667, 0.6667, 0.2396], ["H", 0.6667, 0.1667, 0.2396], ["H", 0.8333, 0.5, 0.2396], ["H", 0.0, 0.8333, 0.2396], ["H", 1.0, 0.3333, 0.2396], ["O", 0.5736, 0.3807, 0.9075], ["Ca", 0.5206, 0.6744, 0.6241], ["Ca", 0.2753, 0.3651, 0.7902], ["Ca", 0.889, 0.7839, 0.7423], ["Ca", 0.2243, 0.719, 0.6238], ["O", 0.7849, 0.1681, 0.5945], ["O", 0.8232, 0.2174, 0.6527], ["O", 0.2986, 0.0537, 0.9245], ["Hf", 0.2655, 0.0577, 0.8854], ["O", 0.7182, 0.8671, 0.9047], ["O", 0.3903, 0.1683, 0.5921], ["Ca", 0.139, 0.5951, 0.7447], ["O", 0.4083, 0.774, 0.9233], ["O", 0.1022, 0.4016, 0.7643], ["Ca", 0.8265, 0.7836, 0.8789], ["Ca", 0.5517, 0.1175, 0.6072], ["Ca", 0.4986, 0.7248, 0.8878], ["O", 0.1846, 0.9524, 0.6463], ["O", 0.1365, 0.5039, 0.7018], ["Ca", 0.1063, 0.7516, 0.8675], ["O", 0.4197, 0.606, 0.7885], ["O", 0.3832, 0.259, 0.9663], ["O", 0.7926, 0.1263, 0.9614], ["O", 0.4386, 0.7392, 0.8436], ["O", 0.5472, 0.7717, 0.6715], ["Ca", 0.6198, 0.9078, 0.715], ["O", 0.0571, 0.4914, 0.5944], ["O", 0.4655, 0.9907, 0.9595], ["O", 0.5477, 0.0296, 0.6864], ["O", 0.6415, 0.9891, 0.7553], ["O", 0.6925, 0.3628, 0.5947], ["Ca", 0.3509, 0.3641, 0.6691], ["O", 0.2744, 0.5289, 0.6522], ["Ca", 0.5338, 0.6156, 0.8265], ["O", 0.2487, 0.774, 0.6796], ["O", 0.3271, 0.0453, 0.7554], ["O", 0.0447, 0.7187, 0.7252], ["O", 0.5634, 0.2721, 0.7251], ["Hf", 0.4795, 0.3675, 0.8695], ["Hf", 0.3444, 0.648, 0.6871], ["Ca", 0.6191, 0.926, 0.9405], ["O", 0.1195, 0.1996, 0.6491], ["Ca", 0.6652, 0.2672, 0.6822], ["Ca", 0.203, 0.1894, 0.9409], ["Ca", 0.6309, 0.5358, 0.9454], ["O", 0.6513, 0.772, 0.9636], ["Hf", 0.9666, 0.6203, 0.941], ["O", 0.4134, 0.52, 0.7028], ["O", 0.4861, 0.1975, 0.6498], ["Ca", 0.8525, 0.8541, 0.9404], ["O", 0.329, 0.9115, 0.8861], ["O", 0.1079, 0.7233, 0.913], ["Ca", 0.1804, 0.1886, 0.8391], ["Ca", 0.5392, 0.5844, 0.746], ["O", 0.7154, 0.7754, 0.7216], ["O", 0.8545, 0.6791, 0.9651], ["O", 0.9983, 0.5872, 0.6463], ["Ca", 0.7674, 0.4446, 0.744], ["O", 0.1812, 0.0694, 0.8032], ["O", 0.7337, 0.6002, 0.7614], ["O", 0.3551, 0.6764, 0.5956], ["Hf", 0.2638, 0.9503, 0.7956], ["Ca", 0.0466, 0.3515, 0.6671], ["Ca", 0.5197, 0.2072, 0.9415], ["Ca", 0.5772, 0.2861, 0.8173], ["Ca", 0.2115, 0.3813, 0.7279], ["O", 0.6547, 0.3588, 0.8586], ["O", 0.4241, 0.3793, 0.8296], ["O", 0.9984, 0.4977, 0.9651], ["O", 0.1163, 0.3475, 0.8211], ["O", 0.0284, 0.014, 0.9623], ["O", 0.3679, 0.3468, 0.7521], ["Hf", 0.7755, 0.4801, 0.8897], ["Ca", 0.9166, 0.0977, 0.6142], ["O", 0.576, 0.5813, 0.8701], ["O", 0.8328, 0.48, 0.698], ["O", 0.6818, 0.385, 0.9642], ["O", 0.9267, 0.7728, 0.6749], ["O", 0.4666, 0.0501, 0.8039], ["Hf", 0.0023, 0.6473, 0.6848], ["Ca", 0.2463, 0.6234, 0.8156], ["O", 0.6876, 0.8588, 0.6014], ["O", 0.1407, 0.8101, 0.5951], ["O", 0.1539, 0.7891, 0.9618], ["O", 0.7485, 0.318, 0.7836], ["Ca", 0.0955, 0.0231, 0.6791], ["O", 0.386, 0.7363, 0.7271], ["Ca", 0.9823, 0.7829, 0.6257], ["O", 0.8928, 0.4409, 0.9138], ["Ca", 0.1982, 0.1045, 0.6146], ["O", 0.2979, 0.0416, 0.6987], ["O", 0.2103, 0.2132, 0.7064], ["O", 0.1134, 0.245, 0.5909], ["Ca", 0.8704, 0.3848, 0.6186], ["O", 0.2225, 0.8198, 0.8277], ["Ca", 0.4602, 0.8087, 0.7715], ["Ca", 0.9572, 0.3141, 0.9418], ["Hf", 0.359, 0.1942, 0.729], ["O", 0.8835, 0.6261, 0.8637], ["Hf", 0.3692, 0.9943, 0.664], ["Ca", 0.5773, 0.1367, 0.7626], ["O", 0.9883, 0.9549, 0.5969], ["O", 0.3956, 0.1468, 0.855], ["O", 0.2828, 0.2554, 0.8865], ["O", 0.8147, 0.6441, 0.9156], ["Ca", 0.6448, 0.9817, 0.6521], ["Ca", 0.6734, 0.6584, 0.6832], ["Ca", 0.4357, 0.9474, 0.8465], ["Hf", 0.2939, 0.8605, 0.9295], ["Ca", 0.28, 0.8718, 0.7242], ["O", 0.2399, 0.7733, 0.7749], ["Ca", 0.9354, 0.2886, 0.7924], ["Ca", 0.2324, 0.4496, 0.6087], ["O", 0.1481, 0.3348, 0.9607], ["Ca", 0.5352, 0.376, 0.6183], ["O", 0.4436, 0.929, 0.6334], ["O", 0.4558, 0.4877, 0.5951], ["O", 0.557, 0.518, 0.6501], ["O", 0.0725, 0.9475, 0.8727]]}, "structure_after_r2scan": {"lattice_angstrom": [[9.567, 5.524, 0.0], [-9.567, 5.524, 0.0], [0.0, 0.0, 50.291]], "sites_fractional": [["Ga", 0.0147, 0.5008, 0.5597], ["Ga", 0.1614, 0.826, 0.56], ["Ga", 0.0011, 0.9967, 0.5608], ["Ga", 0.1543, 0.3155, 0.5563], ["Ga", 0.3345, 0.6677, 0.5597], ["Ga", 0.3437, 0.1694, 0.5572], ["Ga", 0.4889, 0.4978, 0.5597], ["Ga", 0.6747, 0.8424, 0.5644], ["Ga", 0.4973, 0.9945, 0.5488], ["Ga", 0.6702, 0.3437, 0.5584], ["Ga", 0.8328, 0.6659, 0.5516], ["Ga", 0.8272, 0.17, 0.5592], ["N", 0.1715, 0.6689, 0.545], ["N", 0.3287, 0.9936, 0.5448], ["N", 0.1699, 0.1561, 0.5447], ["N", 0.323, 0.4943, 0.5455], ["N", 0.5068, 0.8315, 0.5458], ["N", 0.5048, 0.3416, 0.5446], ["N", 0.6638, 0.6685, 0.5476], ["N", 0.836, 0.0037, 0.5473], ["N", 0.6608, 0.1699, 0.5448], ["N", 0.8429, 0.5026, 0.5455], ["N", 0.9994, 0.833, 0.5449], ["N", 0.9939, 0.3287, 0.5443], ["Ga", 0.1673, 0.6668, 0.5069], ["Ga", 0.3298, 0.999, 0.5057], ["Ga", 0.1665, 0.1648, 0.5064], ["Ga", 0.3312, 0.4989, 0.507], ["Ga", 0.5009, 0.8295, 0.5062], ["Ga", 0.5007, 0.3351, 0.5065], ["Ga", 0.664, 0.6671, 0.5071], ["Ga", 0.8339, 0.0004, 0.5081], ["Ga", 0.6688, 0.1695, 0.5056], ["Ga", 0.8356, 0.4992, 0.5062], ["Ga", 0.0019, 0.8357, 0.5061], ["Ga", 0.9993, 0.3331, 0.5063], ["N", 0.0, 0.5, 0.4935], ["N", 0.1667, 0.8333, 0.4935], ["N", 0.0, 0.0, 0.4935], ["N", 0.1667, 0.3333, 0.4935], ["N", 0.3333, 0.6667, 0.4935], ["N", 0.3333, 0.1667, 0.4935], ["N", 0.5, 0.5, 0.4935], ["N", 0.6667, 0.8333, 0.4935], ["N", 0.5, 0.0, 0.4935], ["N", 0.6667, 0.3333, 0.4935], ["N", 0.8333, 0.6667, 0.4935], ["N", 0.8333, 0.1667, 0.4935], ["Ga", 0.0, 0.5, 0.4546], ["Ga", 0.1667, 0.8333, 0.4546], ["Ga", 0.0, 0.0, 0.4546], ["Ga", 0.1667, 0.3333, 0.4546], ["Ga", 0.3333, 0.6667, 0.4546], ["Ga", 0.3333, 0.1667, 0.4546], ["Ga", 0.5, 0.5, 0.4546], ["Ga", 0.6667, 0.8333, 0.4546], ["Ga", 0.5, 0.0, 0.4546], ["Ga", 0.6667, 0.3333, 0.4546], ["Ga", 0.8333, 0.6667, 0.4546], ["Ga", 0.8333, 0.1667, 0.4546], ["N", 0.1667, 0.6667, 0.4419], ["N", 0.3333, 1.0, 0.4419], ["N", 0.1667, 0.1667, 0.4419], ["N", 0.3333, 0.5, 0.4419], ["N", 0.5, 0.8333, 0.4419], ["N", 0.5, 0.3333, 0.4419], ["N", 0.6667, 0.6667, 0.4419], ["N", 0.8333, 1.0, 0.4419], ["N", 0.6667, 0.1667, 0.4419], ["N", 0.8333, 0.5, 0.4419], ["N", 0.0, 0.8333, 0.4419], ["N", 1.0, 0.3333, 0.4419], ["Ga", 0.1667, 0.6667, 0.403], ["Ga", 0.3333, 1.0, 0.403], ["Ga", 0.1667, 0.1667, 0.403], ["Ga", 0.3333, 0.5, 0.403], ["Ga", 0.5, 0.8333, 0.403], ["Ga", 0.5, 0.3333, 0.403], ["Ga", 0.6667, 0.6667, 0.403], ["Ga", 0.8333, 1.0, 0.403], ["Ga", 0.6667, 0.1667, 0.403], ["Ga", 0.8333, 0.5, 0.403], ["Ga", 0.0, 0.8333, 0.403], ["Ga", 1.0, 0.3333, 0.403], ["N", 0.0, 0.5, 0.3903], ["N", 0.1667, 0.8333, 0.3903], ["N", 0.0, 0.0, 0.3903], ["N", 0.1667, 0.3333, 0.3903], ["N", 0.3333, 0.6667, 0.3903], ["N", 0.3333, 0.1667, 0.3903], ["N", 0.5, 0.5, 0.3903], ["N", 0.6667, 0.8333, 0.3903], ["N", 0.5, 0.0, 0.3903], ["N", 0.6667, 0.3333, 0.3903], ["N", 0.8333, 0.6667, 0.3903], ["N", 0.8333, 0.1667, 0.3903], ["Ga", 0.0, 0.5, 0.3513], ["Ga", 0.1667, 0.8333, 0.3513], ["Ga", 0.0, 0.0, 0.3513], ["Ga", 0.1667, 0.3333, 0.3513], ["Ga", 0.3333, 0.6667, 0.3513], ["Ga", 0.3333, 0.1667, 0.3513], ["Ga", 0.5, 0.5, 0.3513], ["Ga", 0.6667, 0.8333, 0.3513], ["Ga", 0.5, 0.0, 0.3513], ["Ga", 0.6667, 0.3333, 0.3513], ["Ga", 0.8333, 0.6667, 0.3513], ["Ga", 0.8333, 0.1667, 0.3513], ["N", 0.1667, 0.6667, 0.3386], ["N", 0.3333, 1.0, 0.3386], ["N", 0.1667, 0.1667, 0.3386], ["N", 0.3333, 0.5, 0.3386], ["N", 0.5, 0.8333, 0.3386], ["N", 0.5, 0.3333, 0.3386], ["N", 0.6667, 0.6667, 0.3386], ["N", 0.8333, 1.0, 0.3386], ["N", 0.6667, 0.1667, 0.3386], ["N", 0.8333, 0.5, 0.3386], ["N", 0.0, 0.8333, 0.3386], ["N", 1.0, 0.3333, 0.3386], ["H", 0.3333, 1.0, 0.3183], ["H", 0.1667, 0.1667, 0.3183], ["H", 0.3333, 0.5, 0.3183], ["H", 0.5, 0.8333, 0.3183], ["H", 0.6667, 0.6667, 0.3183], ["H", 0.6667, 0.1667, 0.3183], ["H", 0.8333, 0.5, 0.3183], ["H", 0.0, 0.8333, 0.3183], ["H", 1.0, 0.3333, 0.3183], ["Ga", 0.9995, 0.4984, 0.0011], ["Ga", 0.1654, 0.8347, 0.9977], ["Ga", 0.0059, 0.0053, 0.9983], ["Ga", 0.1592, 0.3314, 0.9967], ["Ga", 0.3345, 0.6698, 0.0055], ["Ga", 0.3377, 0.1807, 0.9995], ["Ga", 0.4973, 0.4921, 0.0069], ["Ga", 0.6669, 0.8259, 0.9985], ["Ga", 0.4949, 0.0069, 0.9964], ["Ga", 0.6738, 0.3444, 0.9993], ["Ga", 0.84, 0.6693, 0.0013], ["Ga", 0.8251, 0.1585, 0.9973], ["N", 0.168, 0.6688, 0.013], ["N", 0.33, 0.0044, 0.0109], ["N", 0.1683, 0.1735, 0.0126], ["N", 0.3311, 0.4994, 0.012], ["N", 0.5024, 0.8392, 0.0109], ["N", 0.5057, 0.3333, 0.0156], ["N", 0.6662, 0.6618, 0.0133], ["N", 0.8315, 0.9953, 0.0116], ["N", 0.6629, 0.1683, 0.0111], ["N", 0.8388, 0.5046, 0.0142], ["N", 0.0047, 0.8384, 0.0128], ["N", 0.994, 0.328, 0.0121], ["Ga", 0.1647, 0.6673, 0.052], ["Ga", 0.3328, 0.0007, 0.0503], ["Ga", 0.1665, 0.1672, 0.0509], ["Ga", 0.3307, 0.4978, 0.0524], ["Ga", 0.5028, 0.8371, 0.0512], ["Ga", 0.5009, 0.3311, 0.0532], ["Ga", 0.6686, 0.6678, 0.0523], ["Ga", 0.8343, 0.0005, 0.0505], ["Ga", 0.6665, 0.167, 0.0502], ["Ga", 0.8333, 0.5, 0.052], ["Ga", 0.0016, 0.8353, 0.0512], ["Ga", 0.9984, 0.3314, 0.0507], ["N", 0.0, 0.5, 0.0644], ["N", 0.1667, 0.8333, 0.0644], ["N", 0.0, 0.0, 0.0644], ["N", 0.1667, 0.3333, 0.0644], ["N", 0.3333, 0.6667, 0.0644], ["N", 0.3333, 0.1667, 0.0644], ["N", 0.5, 0.5, 0.0644], ["N", 0.6667, 0.8333, 0.0644], ["N", 0.5, 0.0, 0.0644], ["N", 0.6667, 0.3333, 0.0644], ["N", 0.8333, 0.6667, 0.0644], ["N", 0.8333, 0.1667, 0.0644], ["Ga", 0.0, 0.5, 0.1033], ["Ga", 0.1667, 0.8333, 0.1033], ["Ga", 0.0, 0.0, 0.1033], ["Ga", 0.1667, 0.3333, 0.1033], ["Ga", 0.3333, 0.6667, 0.1033], ["Ga", 0.3333, 0.1667, 0.1033], ["Ga", 0.5, 0.5, 0.1033], ["Ga", 0.6667, 0.8333, 0.1033], ["Ga", 0.5, 0.0, 0.1033], ["Ga", 0.6667, 0.3333, 0.1033], ["Ga", 0.8333, 0.6667, 0.1033], ["Ga", 0.8333, 0.1667, 0.1033], ["N", 0.1667, 0.6667, 0.116], ["N", 0.3333, 1.0, 0.116], ["N", 0.1667, 0.1667, 0.116], ["N", 0.3333, 0.5, 0.116], ["N", 0.5, 0.8333, 0.116], ["N", 0.5, 0.3333, 0.116], ["N", 0.6667, 0.6667, 0.116], ["N", 0.8333, 1.0, 0.116], ["N", 0.6667, 0.1667, 0.116], ["N", 0.8333, 0.5, 0.116], ["N", 0.0, 0.8333, 0.116], ["N", 1.0, 0.3333, 0.116], ["Ga", 0.1667, 0.6667, 0.1549], ["Ga", 0.3333, 1.0, 0.1549], ["Ga", 0.1667, 0.1667, 0.1549], ["Ga", 0.3333, 0.5, 0.1549], ["Ga", 0.5, 0.8333, 0.1549], ["Ga", 0.5, 0.3333, 0.1549], ["Ga", 0.6667, 0.6667, 0.1549], ["Ga", 0.8333, 1.0, 0.1549], ["Ga", 0.6667, 0.1667, 0.1549], ["Ga", 0.8333, 0.5, 0.1549], ["Ga", 0.0, 0.8333, 0.1549], ["Ga", 1.0, 0.3333, 0.1549], ["N", 0.0, 0.5, 0.1677], ["N", 0.1667, 0.8333, 0.1677], ["N", 0.0, 0.0, 0.1677], ["N", 0.1667, 0.3333, 0.1677], ["N", 0.3333, 0.6667, 0.1677], ["N", 0.3333, 0.1667, 0.1677], ["N", 0.5, 0.5, 0.1677], ["N", 0.6667, 0.8333, 0.1677], ["N", 0.5, 0.0, 0.1677], ["N", 0.6667, 0.3333, 0.1677], ["N", 0.8333, 0.6667, 0.1677], ["N", 0.8333, 0.1667, 0.1677], ["Ga", 0.0, 0.5, 0.2066], ["Ga", 0.1667, 0.8333, 0.2066], ["Ga", 0.0, 0.0, 0.2066], ["Ga", 0.1667, 0.3333, 0.2066], ["Ga", 0.3333, 0.6667, 0.2066], ["Ga", 0.3333, 0.1667, 0.2066], ["Ga", 0.5, 0.5, 0.2066], ["Ga", 0.6667, 0.8333, 0.2066], ["Ga", 0.5, 0.0, 0.2066], ["Ga", 0.6667, 0.3333, 0.2066], ["Ga", 0.8333, 0.6667, 0.2066], ["Ga", 0.8333, 0.1667, 0.2066], ["N", 0.1667, 0.6667, 0.2193], ["N", 0.3333, 1.0, 0.2193], ["N", 0.1667, 0.1667, 0.2193], ["N", 0.3333, 0.5, 0.2193], ["N", 0.5, 0.8333, 0.2193], ["N", 0.5, 0.3333, 0.2193], ["N", 0.6667, 0.6667, 0.2193], ["N", 0.8333, 1.0, 0.2193], ["N", 0.6667, 0.1667, 0.2193], ["N", 0.8333, 0.5, 0.2193], ["N", 0.0, 0.8333, 0.2193], ["N", 1.0, 0.3333, 0.2193], ["H", 0.3333, 1.0, 0.2396], ["H", 0.1667, 0.1667, 0.2396], ["H", 0.3333, 0.5, 0.2396], ["H", 0.5, 0.8333, 0.2396], ["H", 0.6667, 0.6667, 0.2396], ["H", 0.6667, 0.1667, 0.2396], ["H", 0.8333, 0.5, 0.2396], ["H", 0.0, 0.8333, 0.2396], ["H", 1.0, 0.3333, 0.2396], ["O", 0.5742, 0.3977, 0.9078], ["Ca", 0.521, 0.6856, 0.6241], ["Ca", 0.2768, 0.389, 0.7899], ["Ca", 0.8927, 0.804, 0.7426], ["Ca", 0.2288, 0.7263, 0.6244], ["O", 0.7845, 0.1739, 0.5944], ["O", 0.8266, 0.2302, 0.6528], ["O", 0.2987, 0.0683, 0.9248], ["Hf", 0.2655, 0.0761, 0.8856], ["O", 0.7227, 0.8833, 0.9051], ["O", 0.3905, 0.1742, 0.5921], ["Ca", 0.147, 0.6208, 0.7452], ["O", 0.4124, 0.7922, 0.9225], ["O", 0.1042, 0.4247, 0.7644], ["Ca", 0.8302, 0.8, 0.8787], ["Ca", 0.5522, 0.126, 0.607], ["Ca", 0.5036, 0.7456, 0.8872], ["O", 0.1916, 0.9765, 0.6456], ["O", 0.1402, 0.5307, 0.7019], ["Ca", 0.1097, 0.7676, 0.8675], ["O", 0.4233, 0.6281, 0.7884], ["O", 0.3824, 0.2718, 0.9673], ["O", 0.7976, 0.1345, 0.9614], ["O", 0.4453, 0.7645, 0.8432], ["O", 0.5547, 0.7902, 0.6718], ["Ca", 0.6278, 0.93, 0.7154], ["O", 0.0548, 0.4921, 0.5946], ["O", 0.4677, 0.0035, 0.9596], ["O", 0.5494, 0.0457, 0.6869], ["O", 0.6479, 0.0144, 0.7553], ["O", 0.6921, 0.3715, 0.5944], ["Ca", 0.3501, 0.3879, 0.6696], ["O", 0.2838, 0.5544, 0.6522], ["Ca", 0.5357, 0.6357, 0.8264], ["O", 0.2539, 0.7958, 0.6796], ["O", 0.3282, 0.0665, 0.7552], ["O", 0.051, 0.7414, 0.7251], ["O", 0.5644, 0.2932, 0.7253], ["Hf", 0.4798, 0.3855, 0.8698], ["Hf", 0.3522, 0.6724, 0.6874], ["Ca", 0.6213, 0.9381, 0.9406], ["O", 0.1295, 0.2293, 0.648], ["Ca", 0.6679, 0.2835, 0.6829], ["Ca", 0.2031, 0.2015, 0.9412], ["Ca", 0.6327, 0.5487, 0.9454], ["O", 0.6497, 0.7785, 0.9633], ["Hf", 0.9694, 0.6313, 0.9409], ["O", 0.412, 0.539, 0.7034], ["O", 0.5001, 0.2104, 0.6487], ["Ca", 0.8537, 0.8651, 0.9405], ["O", 0.3298, 0.9303, 0.8861], ["O", 0.1114, 0.7325, 0.9127], ["Ca", 0.182, 0.2104, 0.8388], ["Ca", 0.5397, 0.6033, 0.7455], ["O", 0.722, 0.7961, 0.7209], ["O", 0.8557, 0.6876, 0.9651], ["O", 0.0065, 0.5846, 0.6485], ["Ca", 0.7699, 0.4647, 0.7444], ["O", 0.1795, 0.086, 0.8034], ["O", 0.7346, 0.6205, 0.761], ["O", 0.3539, 0.6812, 0.5954], ["Hf", 0.2658, 0.9713, 0.7955], ["Ca", 0.0486, 0.3858, 0.6662], ["Ca", 0.5187, 0.2209, 0.9415], ["Ca", 0.5801, 0.3091, 0.8173], ["Ca", 0.2072, 0.3984, 0.7277], ["O", 0.6549, 0.3766, 0.8587], ["O", 0.4249, 0.3998, 0.8299], ["O", 0.9959, 0.5052, 0.9651], ["O", 0.1175, 0.365, 0.821], ["O", 0.0304, 0.0222, 0.9626], ["O", 0.3661, 0.3674, 0.7518], ["Hf", 0.7764, 0.4956, 0.8898], ["Ca", 0.9195, 0.1103, 0.6145], ["O", 0.5793, 0.6004, 0.8701], ["O", 0.836, 0.4967, 0.6989], ["O", 0.678, 0.3935, 0.9649], ["O", 0.9324, 0.786, 0.6733], ["O", 0.4683, 0.0734, 0.8039], ["Hf", 0.007, 0.6613, 0.6856], ["Ca", 0.2522, 0.6508, 0.8151], ["O", 0.6894, 0.8613, 0.6006], ["O", 0.1338, 0.8036, 0.5951], ["O", 0.1563, 0.7973, 0.9617], ["O", 0.7495, 0.3401, 0.7839], ["Ca", 0.1024, 0.0455, 0.6786], ["O", 0.3942, 0.7613, 0.7272], ["Ca", 0.9917, 0.802, 0.626], ["O", 0.8902, 0.4518, 0.9141], ["Ca", 0.2024, 0.1271, 0.6143], ["O", 0.3052, 0.0671, 0.6979], ["O", 0.207, 0.23, 0.7065], ["O", 0.1143, 0.2536, 0.5907], ["Ca", 0.8681, 0.3926, 0.6186], ["O", 0.226, 0.842, 0.8278], ["Ca", 0.4683, 0.8331, 0.7717], ["Ca", 0.9576, 0.3247, 0.9414], ["Hf", 0.3597, 0.2153, 0.729], ["O", 0.8869, 0.6419, 0.864], ["Hf", 0.3732, 0.0115, 0.6635], ["Ca", 0.5797, 0.1592, 0.763], ["O", 0.9936, 0.9664, 0.5972], ["O", 0.3957, 0.1661, 0.8552], ["O", 0.2828, 0.273, 0.887], ["O", 0.818, 0.6597, 0.9156], ["Ca", 0.6468, 0.9987, 0.6528], ["Ca", 0.6822, 0.6789, 0.6826], ["Ca", 0.4381, 0.9706, 0.8466], ["Hf", 0.2954, 0.875, 0.929], ["Ca", 0.287, 0.8964, 0.7237], ["O", 0.2481, 0.7959, 0.7754], ["Ca", 0.9386, 0.3151, 0.7929], ["Ca", 0.2312, 0.4548, 0.6096], ["O", 0.148, 0.3451, 0.9611], ["Ca", 0.5379, 0.3864, 0.619], ["O", 0.4447, 0.9385, 0.6335], ["O", 0.4537, 0.4919, 0.5953], ["O", 0.5594, 0.5303, 0.6506], ["O", 0.0726, 0.9625, 0.8736]]}, "definitions": "The barrier for holes is the channel's valence edge less the insulator's, and that for electrons is the insulator's conduction edge less the channel's. By our own rule, the glass's valence edge passes over one filled level for every 20 anions, which in oxides usually puts it 0.2 to 0.7 eV under the highest, and with nitrogen can put it further. Its conduction edge passes over up to as many empty levels that are spread over fewer than ten atoms.", "run_times": ["r²SCAN and HSE06 on the channel's crystal (4 atoms): 11 s on 16 vCPUs (Intel Xeon).", "melt, quench and vibrations of the glass with PET-MAD, 6 runs (110 atoms): 959 to 2,317 s each on 4 vCPUs (AMD EPYC, Intel Xeon).", "r²SCAN relaxation of the glass in the DFT code, 6 runs (110 atoms): 158 to 1,323 s each on 16 vCPUs (AMD EPYC, Intel Xeon).", "levels of the glass in the DFT code, once with HSE06 and twice with dielectric-dependent PBE0, 6 runs (110 atoms): 441 to 880 s each on 16 vCPUs (AMD EPYC, Intel Xeon).", "melt and quench of the insulator on the channel with PET-MAD, 10 runs (287 atoms): 629 to 2,311 s each on 16 vCPUs (AMD EPYC, Intel Xeon).", "r²SCAN relaxation of the stack in the DFT code, 10 runs (377 atoms): 457 to 1,131 s each on 16 vCPUs (AMD EPYC, Intel Xeon)."]}